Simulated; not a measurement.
{"formula": "HgC4N2H4Cl2", "space_group": "Imma", "property": "spin–orbit splittings at the band edges", "method": {"name": "r²SCAN with spin–orbit coupling", "program": "dft", "known_error": "In our tests on 11 semiconductors with no atom heavier than tellurium, r²SCAN's split-off energies were typically 5% under the measured ones (in Carrier and Wei, arXiv:cond-mat/0403409), while its gaps are usually too narrow, and its spin splittings have had only one test against measurement (Sakano et al., arXiv:1205.3005)."}, "notes": ["The bands, and so the gap, were made self-consistent with spin–orbit coupling, with no atom moved.", "The crystal has an inversion, which with time reversal keeps every level twofold, so no band's spins are split.", "Coordinates of k are in the reciprocal axes of the conventional cell.", "The remaining notes are on the crystal's structure and ground state.", "Another structure of this formula may hold other molecules, as an isomer does, and then isn't a form of the same compound.", "The gap in r²SCAN+rVV10 is typically 20 to 30% too narrow, by our tests."], "caution": "The crystal's structure or ground state is in some doubt; see the notes after the results.", "structure": {"cell": {"a": 7.142, "b": 7.239, "c": 12.899}, "sites": [["Hg", "4c", 0.25, 0.25, 0.25], ["C", "8i", 0.0964, 0.25, 0.5979], ["C", "8i", 0.1868, 0.25, 0.5022], ["N", "8i", 0.0923, 0.25, 0.4137], ["H", "8i", 0.1769, 0.25, 0.6688], ["H", "8i", 0.1622, 0.25, 0.0052], ["Cl", "8h", 0, 0.0044, 0.1749]], "relaxed_in": "r²SCAN+rVV10", "starting_structure": "a measured one from the Crystallography Open Database"}, "values": {"r²SCAN_gap_without_the_coupling_eV": 2.47, "r²SCAN_gap_with_the_coupling_eV": 2.43, "valence_top_at": "Γ", "conduction_bottom_at": "zone-boundary point k = (0.5, 0, 0.5)", "valence_spin_splitting_meV": 0, "valence_spin_splitting_coefficient_α_eV_Å": 0, "conduction_spin_splitting_meV": 0, "conduction_spin_splitting_coefficient_α_eV_Å": 0}, "ground_state": {"method": "r²SCAN+rVV10", "program": "dft", "energy_above_hull_meV_per_atom": 312, "magnetic_order": "none"}, "notes_on_the_results": {"notes": ["Without the coupling, neither edge is a threefold level that lies clear of the other bands, so no split-off energy is given.", "The remaining notes are on the crystal's structure and ground state.", "Its volume ends 5% smaller than in the measured structure from which it began. The calculation leaves out thermal and zero-point expansion.", "Another structure of this formula, a measured one (COD 2203719) in space group C2/m, lies 53 meV per atom below the crystal."]}, "run_times": {"this_property": ["r²SCAN single point (26 atoms, 32 k-points): 10 s on 4 vCPUs (AMD EPYC).", "r²SCAN single point (26 atoms, 135 k-points): 9 s on 16 vCPUs (AMD EPYC).", "r²SCAN single point with band energies, 2 runs (26 atoms, 32 k-points): 9 s (bands at 58 k-points) and 9 s (bands at 31 k-points) on 16 vCPUs (AMD EPYC).", "r²SCAN+SOC single point with band energies (26 atoms, 32 k-points, with a search for the band edges over many further k-points): 20 s on 16 vCPUs (AMD EPYC).", "Together these used 13 vCPU-minutes."]}}